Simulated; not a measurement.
{"formula": "MnIF2", "space_group": "C2/m", "property": "relaxed structure and formation energy", "method": {"name": "r²SCAN+U+rVV10 (U = 1.7 eV on Mn)", "program": "dft", "known_error": "On oxides and halides with a U in our tests, it missed measured formation enthalpies by 0.03 eV per atom and volumes by 2% on average; but in 131 F-rich crystals, r²SCAN+rVV10, mostly without a U, made every volume smaller than the measured one, by 6% on average. Its competing phases and elements may have used any of our builds. Put on one zero, their energies agreed within 0.13 meV per atom in nine of ten, but about one magnetic run in fifty ended in another state."}, "notes": ["A learned potential took the relaxation's first steps, and DFT finished it. No distortion of lower symmetry was looked for, except any that an order of spins or orbitals brings, so the crystal may be unstable against one.", "The values with spin–orbit coupling rest on a further run, with no atom moved and the spins started along c. All the others leave it out.", "The hull is built from a list of measured and predicted phases of these elements, in the same method. Most of those were relaxed by a learned potential and then loosely by DFT, which in a few left the potential's cell as it was.", "The energies of the metals with a U, and of O₂, F₂ and Cl₂, each have a shift that is fitted to measured formation enthalpies.", "In our tests on fluorides of Cr and Co, the method favoured the metal's higher valence by about 0.2 eV per metal atom, which bears on the energy above the hull.", "The states at the Fermi level are averaged over about 0.1 eV.", "The formation energy is relative to Mn's fitted energy, solid I₂ and F₂'s fitted energy.", "r²SCAN+U+rVV10 can choose the wrong magnetic order, or give one to a crystal that really has none."], "caution": "Some of these results are doubtful; see the notes after them.", "structure": {"cell": {"a": 5.952, "b": 3.252, "c": 7.877, "beta": 90.94}, "sites": [["Mn", "2a", 0, 0, 0], ["I", "2c", 0, 0, 0.5], ["F", "4i", 0.3295, 0, 0.8827]], "relaxed_in": "r²SCAN+U+rVV10 (U = 1.7 eV on Mn)", "before_relaxation": {"source": "a calculated one from the Alexandria database", "space_group": "R-3m", "cell": {"a": 3.363, "c": 28.671}, "sites": [["Mn", "3a", 0, 0, 0], ["I", "3b", 0, 0, 0.5], ["F", "6c", 0, 0, 0.3669]]}}, "values": {"formation_energy_eV_per_atom": -2.05, "energy_above_hull_meV_per_atom": 158, "band_gap_eV": 0.0, "states_at_fermi_level_per_eV_per_atom": 0.17, "unenhanced_sommerfeld_coefficient_mJ_per_K2_per_mol_of_atoms": 0.4, "density_g_per_cm3": 4.79, "volume_Å3_per_atom": 19.05, "magnetic_order": "ferromagnetic", "kind_of_order_is_decided_in_this_method": false, "net_moment_μB_per_formula_unit": 5.0, "formation_energy_with_spin_orbit_eV_per_atom": -2.054, "band_gap_with_spin_orbit_eV": 0.0, "states_at_fermi_level_with_spin_orbit_per_eV_per_atom": 0.19, "dimensions_of_bonding": 2, "is_polar": false, "nearest_neighbours_Å": {"Mn–F": 2.12, "I–I": 3.25}, "neighbours": {"Mn": "6 F (4 at 2.12 and 2 at 2.18 Å) [MnF₆ octahedron, angles 76 to 104°]", "I": "6 I (2 at 3.25 and 4 at 3.39 Å)", "F": "3 Mn (2 at 2.12 and 1 at 2.18 Å)"}, "shortest_distances_of_other_pairs_Å": {"Mn–Mn": 3.25}, "lowest_mixture_of_other_formulas": [{"formula": "MnF2", "space_group": "Pbcn", "share_of_atoms": 0.75, "formation_energy_eV_per_atom": -2.944, "structure_is_from": "the Materials Project"}, {"formula": "I2", "share_of_atoms": 0.25}], "energy_above_that_mixture_meV_per_atom": 158}, "notes_on_the_results": {"notes": ["The crystal's relaxation began in space group R-3m with 4 atoms in the primitive cell, and didn't keep that symmetry.", "Through its 6 F, Mn shares edges with 6 Mn. That count leaves out I.", "The strongest bonds, judged by their lengths, form layers, and the shortest contact between those is I–F at 3.57 Å.", "The MnF₂ in the mixture lies 3 meV per atom below its usual form, which is in space group P4_2/mnm (COD 9007535).", "Another structure of this formula, one from Alexandria in space group R-3m, lies 33 meV per atom above the crystal.", "The magnetic order is undecided, since the lowest states are too close to rank with confidence.", "Occupations of the d shells' natural orbitals, out of 1 for each spin, with U = 1.7 eV on Mn: Mn, majority 1.00 × 4, 0.99 and minority 0.07, 0.06, 0.02 × 3.", "The electrons with a U may settle in several states, and this is the lowest that a search found in this cell.", "The crystal comes out as a metal with its U, which suits insulators: a U favours moments, and an order of charges or orbitals that would open a gap can be missed."]}, "run_times": {"relaxation_and_ground_state": ["The learned potential PET-OMat, first guess at the structure, which DFT may not use (4 atoms): 7 s on 4 vCPUs (AMD EPYC).", "r²SCAN+U+rVV10 single point, 15 runs (spin-polarised): from 7 s (4 atoms, 98 k-points) to 25 s (16 atoms, 24 k-points, light settings) on 4 vCPUs (Intel Xeon), summing to 3.8 min.", "r²SCAN+U+rVV10 single point, 17 runs (spin-polarised): from 7 s (8 atoms, 192 k-points, light settings) to 50 s (16 atoms, 400 k-points, light settings) on 16 vCPUs, summing to 4.5 min.", "r²SCAN+U+rVV10 search for the lowest filling of the orbitals, 3 runs (spin-polarised, light settings): from 10 s (4 atoms, 49 k-points) to 2.4 min (16 atoms, 10 k-points) on 4 vCPUs (Intel Xeon), summing to 2.8 min.", "r²SCAN+U+rVV10 relaxation, 14 runs (spin-polarised): from 9 s (4 atoms, 578 k-points, 4 steps) to 3.4 min (16 atoms, 800 k-points, 16 steps) on 16 vCPUs, summing to 13 min.", "r²SCAN+U+rVV10 single point with band energies (4 atoms, 2,800 k-points, bands at 761 k-points, spin-polarised): 42 s on 16 vCPUs (Intel Xeon).", "r²SCAN+U+rVV10 single point with density of states (4 atoms, 1,944 k-points, spin-polarised): 33 s on 16 vCPUs (Intel Xeon).", "r²SCAN+U+rVV10+SOC single point with density of states (4 atoms, 1,944 k-points): 55 s on 16 vCPUs (Intel Xeon).", "Together these used 5.6 vCPU-hours."]}}